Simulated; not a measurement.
{"formula": "CaGe4O9", "space_group": "C2", "property": "lattice thermal conductivity", "of": {"temperature_K": 600}, "method": {"name": "the phonons' Boltzmann equation with three-phonon, four-phonon and isotope scattering, and wave-like tunnelling between branches, on forces from r²SCAN", "program": "The DFT code, phono3py 4.13 and FourPhonon 1.3, with our own scripts for the force constants", "known_error": "In our test of r²SCAN near 300 K on 7 crystals with such strongly damped phonons, it was typically a factor of 1.4 from the measured value, and mostly too low."}, "notes": ["The crystal is taken as perfectly ordered, and any mixing of its elements on one kind of site, as in a solid solution, would usually lower the conductivity, and greatly if their masses differ widely.", "The conductivity is a mean over directions, for the perfect lattice as it is at 0 K, whether or not that survives to this temperature.", "The force constants were fitted to the forces in 142 randomly displaced supercells, with Born charges found by perturbation theory with r²SCAN.", "The strongest bonds set the cubic forces' share, which says little of a loosely held atom.", "The carriers' medians are weighted by the heat that each mode carries, and that of the free path needn't be the product of the other two. These medians follow whichever modes still carry the heat, so more scattering can raise them.", "The carriers' speed along a direction is only its part that way, and the figures that name no direction are of the mean.", "Branches are counted from the lowest at each wavevector.", "The phonons' mesh has 630 wavevectors, and a listed mode's share of the heat is that of all its equivalent wavevectors together. The modes nearest Γ also stand for the longer waves that the mesh misses, so their shares, and those of the lowest frequencies, depend on the mesh.", "Tunnelling between branches is in the conductivity, and is left out of the shares of the heat and of the medians.", "The grains' walls are taken to scatter every phonon. The values by axis within one grain have the bulk crystal's tunnelling.", "An element's sites are numbered in the order in which the structure lists them.", "Wavevectors q are in the reciprocal axes of the conventional cell. After ≡ comes the shortest equivalent one.", "The remaining notes are on the crystal's structure and ground state.", "The gap in r²SCAN is typically 20 to 30% too narrow, by our tests."], "caution": "Some of these results are doubtful; see the notes after them.", "structure": {"cell": {"a": 7.208, "b": 11.119, "c": 4.715, "beta": 116.13}, "sites": [["Ca", "2a", 0, 0, 0], ["Ge", "2a", 0, 0.6865, 0], ["Ge", "2b", 0, 0.5105, 0.5], ["Ge", "4c", 0.2249, 0.286, 0.3173], ["O", "2a", 0, 0.2295, 0], ["O", "4c", 0.1051, 0.8168, 0.8467], ["O", "4c", 0.1441, 0.5718, 0.8755], ["O", "4c", 0.2017, 0.4211, 0.4918], ["O", "4c", 0.2218, 0.6731, 0.4023]], "relaxed_in": "r²SCAN", "starting_structure": "a calculated one from the Open Quantum Materials Database"}, "values": {"conductivity_W_per_m_K": 2.7, "conductivity_by_axis_W_per_m_K": {"a": 2.4, "b": 1.8, "c": 4.3}, "principal_conductivities_W_per_m_K": [1.8, 2.0, 4.3], "isotopically_pure_conductivity_W_per_m_K": 2.7, "conductivity_in_100_nm_grains_W_per_m_K": 2.3, "conductivity_by_axis_within_one_100_nm_grain_W_per_m_K": {"a": 2.1, "b": 1.6, "c": 3.7}, "frequency_below_which_heat_is_carried_in_100_nm_grains_cm-1": {"50%": 82, "90%": 335}, "percent_of_heat_by_the_lowest_three_branches_in_100_nm_grains": 63, "lattice_thermal_diffusivity_mm2_per_s": 0.88, "isochoric_heat_capacity_MJ_per_m3_K": 3.08, "heat_carriers": {"median_free_path_nm": 11, "median_speed_km_per_s": 3.1, "median_lifetime_ps": 3.0, "percent_of_heat_capacity_that_carries_half_the_heat": 0.69}, "heat_carriers_along_the_best_direction": {"median_speed_km_per_s": 2.7, "median_lifetime_ps": 2.4, "percent_of_heat_capacity_that_carries_half_the_heat": 0.68}, "heat_carriers_along_the_worst_direction": {"median_speed_km_per_s": 2.5, "median_lifetime_ps": 4.1, "percent_of_heat_capacity_that_carries_half_the_heat": 0.21}, "frequency_below_which_heat_is_carried_cm-1": {"50%": 73, "90%": 310}, "percent_of_heat_by_frequency_cm-1": {"0 to 50": 26, "50 to 100": 40, "100 to 150": 9, "150 to 200": 4, "200 to 250": 3, "250 to 300": 5, "300 to 350": 4, "350 to 400": 2, "400 to 450": 1, "over 450": 4}, "percent_of_heat_by_branch": {"1": 19, "2": 26, "3": 24, "4": 2, "5": 2, "6": 2, "7 to 42": 25}, "modes_that_carry_the_most_heat": [{"branch": 3, "at": "q = (1/7, 0, −1/9)", "equivalent_wavevectors": 2, "frequency_cm-1": 63, "speed_km_per_s": 7.0, "lifetime_ps": 11, "percent_of_heat": 4.3}, {"branch": 3, "at": "q = (0, 1/5, 1/9)", "equivalent_wavevectors": 4, "frequency_cm-1": 74, "speed_km_per_s": 6.6, "lifetime_ps": 5.7, "percent_of_heat": 3.1}, {"branch": 3, "at": "q = (0, 0, 1/9)", "equivalent_wavevectors": 2, "frequency_cm-1": 64, "speed_km_per_s": 7.0, "lifetime_ps": 7.1, "percent_of_heat": 2.8}, {"branch": 3, "at": "q = (1/7, 1/5, −1/9)", "equivalent_wavevectors": 4, "frequency_cm-1": 73, "speed_km_per_s": 6.6, "lifetime_ps": 4.9, "percent_of_heat": 2.6}, {"branch": 2, "at": "q = (0, 1/5, 0)", "equivalent_wavevectors": 2, "frequency_cm-1": 23, "speed_km_per_s": 3.8, "lifetime_ps": 31, "percent_of_heat": 2.5}, {"branch": 1, "at": "q = (0, 0, 1/9)", "equivalent_wavevectors": 2, "frequency_cm-1": 31, "speed_km_per_s": 3.9, "lifetime_ps": 16, "percent_of_heat": 1.9}, {"branch": 2, "at": "q = (1/7, 0, 0)", "equivalent_wavevectors": 2, "frequency_cm-1": 26, "speed_km_per_s": 3.5, "lifetime_ps": 21, "percent_of_heat": 1.8}, {"branch": 3, "at": "q = (0, 1/5, 0)", "equivalent_wavevectors": 2, "frequency_cm-1": 39, "speed_km_per_s": 6.4, "lifetime_ps": 7.6, "percent_of_heat": 1.7}], "heat_capacity_weighted_anharmonic_linewidth_percent_of_frequency": 4.2, "cubic_forces_at_classical_thermal_displacements_percent_of_harmonic": 20, "four_phonon_percent_of_heat_carrying_phonons_scattering": 10, "tunnelling_percent_of_conductivity": 25}, "ground_state": {"method": "r²SCAN", "program": "dft", "energy_above_hull_meV_per_atom": 27, "magnetic_order": "none"}, "notes_on_the_results": {"notes": ["The direction of the lowest principal value lies along b.", "The conductivity would be 9% higher without four-phonon scattering, and unchanged in the relaxation-time approximation.", "Our own correction for the longest sound waves, which phono3py's mesh samples poorly, gives 11% of the conductivity.", "Tunnelling isn't calculated again for the mean values without four-phonon scattering, with one isotope of each element and in grains, but is held at 0.68 W/(m K).", "By the fitted force constants, the lowest optical mode at Γ is 102 cm⁻¹, with 63% of its kinetic energy on Ca, 23% on Ge (16% on Ge2) and 14% on O; and the lowest mode of the waves that double the cell, at the zone-boundary point q = (1, 0, 0) ≡ (0, 1, 0), is 55 cm⁻¹, with 67% of its kinetic energy on Ge (32% on Ge3 and 19% on Ge1) and 26% on O.", "At 600 K its phonons are strongly damped. Heat then also shifts their frequencies, which is left out, and can change the value by a third or more.", "A separate calculation of its harmonic spectrum, by frozen waves, found no imaginary mode at its own wavevectors."]}, "run_times": {"this_property": ["Drawing of randomly displaced supercells: 3 s on 4 vCPUs (AMD EPYC).", "r²SCAN single point, 98 runs: from 9 s (42 atoms, 4 k-points) to 29 s (70 atoms, 4 k-points) on 4 vCPUs (AMD EPYC), summing to 30 min.", "r²SCAN single point, 48 runs: from 7 s (56 atoms, 2×2×2 k-mesh) to 16 s (70 atoms, 6 k-points) on 16 vCPUs (AMD EPYC), summing to 8.8 min.", "r²SCAN DFPT permittivity and Born charges with their ground state (14 atoms, 60 k-points, further k-points of its own for the field's response): 13 s on 16 vCPUs (AMD EPYC).", "phono3py and FourPhonon, phonon Boltzmann transport with three-phonon scattering and randomly sampled four-phonon processes, after a fit of force constants to given forces (14 atoms, 630 three-phonon q-points): 9.2 min on 16 vCPUs (AMD EPYC).", "Together these used 6.9 vCPU-hours."]}}